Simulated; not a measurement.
{"formula": "LiLuOSe", "space_group": "P4/nmm", "property": "relaxed structure and formation energy", "method": {"name": "r²SCAN", "program": "dft", "known_error": "On compounds other than oxides and halides in our tests, it missed measured formation enthalpies by 0.06 eV per atom and volumes by 1.6% on average. Its competing phases and elements may have used any of our builds. Put on one zero, their energies agreed within 0.13 meV per atom in nine of ten, but about one magnetic run in fifty ended in another state."}, "notes": ["A learned potential took the relaxation's first steps, and DFT finished it. No distortion of lower symmetry was looked for, except any that an order of spins or orbitals brings, so the crystal may be unstable against one.", "The hull is built from a list of measured and predicted phases of these elements, in the same method. Most of those were relaxed by a learned potential and then loosely by DFT, which in a few left the potential's cell as it was.", "Our list of phases has no other structure of this formula, so none was compared.", "The gap in r²SCAN is typically 20 to 30% too narrow, by our tests."], "values": {"formation_energy_eV_per_atom": -2.58, "energy_above_hull_meV_per_atom": 53, "cohesive_energy_eV_per_atom": 5.4, "band_gap_eV": 3.03, "gap_is_direct": false, "least_direct_gap_eV": 3.11, "density_g_per_cm3": 7.09, "volume_Å3_per_atom": 16.2, "magnetic_order": "none", "dimensions_of_bonding": 3, "is_polar": false, "nearest_neighbours_Å": {"Lu–O": 2.19, "Li–Se": 2.51}, "neighbours": {"Li": "4 Se at 2.51 Å [LiSe₄ tetrahedron, angles 100 to 115°]", "Lu": "4 O at 2.19 Å and 4 Se at 3.21 Å [LuO₄Se₄ square antiprism; 1 more Se at 3.86 Å]", "O": "4 Lu at 2.19 Å", "Se": "4 Li at 2.51 Å and 4 Lu at 3.21 Å"}, "shortest_distances_of_other_pairs_Å": {"Li–Li": 2.71, "Lu–Lu": 3.45, "Li–Lu": 3.85}, "lowest_mixture_of_other_formulas": [{"formula": "Lu2O2Se", "space_group": "P6_3/mmc", "share_of_atoms": 0.625, "formation_energy_eV_per_atom": -3.354, "structure_is_from": "our own calculations"}, {"formula": "Li2Se", "space_group": "Fm-3m", "share_of_atoms": 0.375, "formation_energy_eV_per_atom": -1.429, "structure_is_from": "the Materials Project"}], "energy_above_that_mixture_meV_per_atom": 53}, "structure": {"origin_choice": 2, "cell": {"a": 3.833, "c": 8.824}, "sites": [["Li", "2a", 0.75, 0.25, 0], ["Lu", "2c", 0.25, 0.25, 0.3788], ["O", "2b", 0.75, 0.25, 0.5], ["Se", "2c", 0.25, 0.25, 0.8164]], "relaxed_in": "r²SCAN", "before_relaxation": {"source": "a calculated one from the Open Quantum Materials Database", "space_group": "P4/nmm", "origin_choice": 2, "cell": {"a": 3.833, "c": 8.727}, "sites": [["Li", "2a", 0.75, 0.25, 0], ["Lu", "2c", 0.25, 0.25, 0.3788], ["O", "2b", 0.75, 0.25, 0.5], ["Se", "2c", 0.25, 0.25, 0.8162]]}}, "notes_on_the_results": {"notes": ["Through its 4 Se, Li shares edges with 4 Li and 4 Lu, and corners with 4 Li (Li–Se–Li 100°) and 8 Lu. Through its 4 O and 4 Se, Lu shares faces with 4 Lu, edges with 4 Li and 4 Lu, and corners with 8 Li and 4 Lu.", "The formation energy is relative to bcc Li, hcp Lu (ferromagnetic in r²SCAN, unlike the real metal; the moments lower that metal by about 25 meV per Lu atom), O₂ molecules and trigonal Se.", "No moments survive from a start with parallel spins.", "The band gap is indirect, from a point near k = (0.3, 0, 0) to Γ. The least direct gap lies at Γ. Here k is in the reciprocal axes of the conventional cell."]}, "run_times": {"relaxation_and_ground_state": ["The learned potential PET-MAD, first guess at the structure, which DFT may not use (8 atoms): 11 s on 4 vCPUs (Intel Xeon).", "r²SCAN single point, 2 runs (8 atoms): 5 s (294 k-points) and 6 s (72 k-points, spin-polarised) on 4 vCPUs.", "r²SCAN relaxation (8 atoms, 72 k-points, 8 steps): 12 s on 4 vCPUs (Intel Xeon).", "r²SCAN single point with band energies, 3 runs (8 atoms, 72 k-points): from 4 s (bands at 10 k-points) to 10 s (bands at 7 k-points) on 4 vCPUs, summing to 19 s.", "Together these used 3.5 vCPU-minutes."]}}